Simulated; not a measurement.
{"formula": "Y2Mo4O15", "space_group": "P2_1/c", "property": "relaxed structure and ground state", "method": {"name": "B3LYP", "program": "dft", "in_general": "The crystal is relaxed with density functional theory in a plane-wave PAW code, using B3LYP, a hybrid functional that was fitted to molecules, with a fifth of exact exchange, with spin. DFT starts from a learned potential's guess (PET-MAD or PET-OMat) where that lies near the starting structure, and from the starting structure too where the guess goes far. A few collinear magnetic orders are tried wherever a moment survives, and the relaxation keeps the starting symmetry unless such an order lowers it. All this is at 0 K, for perfectly ordered crystals, without zero-point energy, spin–orbit coupling, a Hubbard U or long-range dispersion forces. Here r²SCAN relaxes each crystal first and searches its magnetic orders. B3LYP then relaxes it again on a coarser k-mesh, and its energy is corrected to the usual mesh by the change that r²SCAN shows between the two. In HSE06, where we tested it, that leaves an error of about 2 meV per atom in an insulator, and up to 20 in a metal. Where both functionals give a crystal no moments and a gap of over 0.15 eV, and r²SCAN shows that the coarser mesh displaces its structure, that is corrected in the same way."}, "structure": {"cell": {"a": 7.079, "b": 9.641, "c": 10.737, "beta": 104.57}, "sites": [["Y", "4e", 0.2949, 0.024, 0.7246], ["Mo", "4e", 0.1223, 0.0885, 0.1558], ["Mo", "4e", 0.4267, 0.7422, 0.9925], ["O", "2a", 0, 0, 0], ["O", "4e", 0.0323, 0.0241, 0.2815], ["O", "4e", 0.1182, 0.2315, 0.6506], ["O", "4e", 0.2787, 0.6393, 0.3844], ["O", "4e", 0.2881, 0.6505, 0.0811], ["O", "4e", 0.3668, 0.0428, 0.189], ["O", "4e", 0.3877, 0.1666, 0.8975], ["O", "4e", 0.4638, 0.1278, 0.5952]], "relaxed_in": "B3LYP", "starting_structure": "a measured one from the Crystallography Open Database", "before_relaxation": {"space_group": "P2_1/c", "cell": {"a": 6.819, "b": 9.591, "c": 10.53, "beta": 105.59}, "sites": [["Y", "4e", 0.2874, 0.023, 0.7232], ["Mo", "4e", 0.1211, 0.0951, 0.1561], ["Mo", "4e", 0.4183, 0.7432, 0.9887], ["O", "2a", 0, 0, 0], ["O", "4e", 0.0547, 0.028, 0.2933], ["O", "4e", 0.1112, 0.2242, 0.6464], ["O", "4e", 0.2545, 0.6345, 0.3824], ["O", "4e", 0.2776, 0.6528, 0.0796], ["O", "4e", 0.3781, 0.0569, 0.1832], ["O", "4e", 0.3824, 0.1682, 0.8995], ["O", "4e", 0.4782, 0.127, 0.6028]]}}, "values": {"volume_Å3_per_atom": 16.89, "density_g_per_cm3": 3.75, "formation_energy_eV_per_atom": -2.675, "band_gap_eV": 5.17, "least_direct_gap_eV": 5.24, "magnetic_order": "none"}, "measured": ["Measured at an unlisted temperature: a = 6.819 Å, b = 9.591 Å, c = 10.530 Å and β = 105.59° (Laufer et al., New Journal of Chemistry, 2013; COD 7054112). The relaxed volume is 6.9% larger. In the measured cell, the relaxed fractional coordinates put every atom within 0.18 Å of its measured place."], "notes_on_the_results": {"notes": ["Relaxed Y₂Mo₄O₁₅: space group P2_1/c, 42 atoms in the primitive cell, 16.89 Å³ per atom, 3.75 g/cm³", "Neighbours: Y has 7 O at 2.27 to 2.43 Å. Mo1 and Mo2 have 4 O at 1.73 to 1.88 Å [MoO₄ tetrahedron, angles 106 to 115°]. O1 has 2 Mo at 1.88 Å (180° apart). O2, O3, O4, O5, O6, O7 and O8 have 1 Mo at 1.73 to 1.77 Å and 1 Y at 2.27 to 2.43 Å. The shortest Y–Mo distance is 3.67 Å and Mo–Mo 3.77 Å.", "Formation energy: −2.675 eV per atom, from hcp Y (space group P6_3/mmc, antiferromagnetic in the lowest state that our search found in B3LYP, unlike the real metal), bcc Mo (space group Im-3m) and O₂ molecules.", "Magnetism: no moments.", "r²SCAN had relaxed the crystal to 15.93 Å³ per atom.", "Band gap (B3LYP): 5.17 eV, indirect, from the zone-boundary point k = (0.5, 0, 0) to Γ. The least direct gap is 5.24 eV, at Γ. On this structure r²SCAN's gap is 3.81 eV, and its least direct gap is 3.87 eV. Here k is in the reciprocal axes of the conventional cell."]}, "run_times": {"this_calculation": ["The learned potential PET-MAD, first guess at the structure, which DFT may not use (42 atoms): 17 s on 4 vCPUs (AMD EPYC).", "r²SCAN single point, 3 runs (42 atoms): from 16 s (6 k-points) to 1.8 min (60 k-points) on 4 vCPUs, summing to 2.9 min.", "r²SCAN single point (42 atoms, 60 k-points): 13 s on 16 vCPUs (AMD EPYC).", "r²SCAN relaxation (42 atoms, 20 k-points, 5 steps): 42 s on 4 vCPUs (Intel Xeon 6975P-C).", "B3LYP relaxation (42 atoms, 6 k-points, 7 steps): 86 s on 16 vCPUs (AMD EPYC).", "r²SCAN single point with band energies, 2 runs (42 atoms, 16 k-points): 13 s (bands at 20 k-points) and 28 s (bands at 63 k-points) on 16 vCPUs (AMD EPYC).", "B3LYP single point with band energies (42 atoms, 12 k-points, bands at 2 k-points): 84 s on 32 vCPUs (Intel Xeon).", "Together these used 98 vCPU-minutes."]}}